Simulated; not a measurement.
{"formula": "MgVPt6", "space_group": "P4/mmm", "property": "orbital make-up of the electronic states", "method": {"name": "r²SCAN, with Löwdin's projections of the states", "program": "our DFT code", "known_error": "In our tests on 61 crystals, our DFT code and VASP agreed within 0.05 eV on a centre and 1 point on a share nine times in ten, but another choice of orbitals often changes a share by 10 to 60% of itself, and typically moves a centre by 0.1 eV, or by 0.3 for an early metal's d and 0.7 for a metal's p."}, "notes": ["Our DFT code projects the states on free atoms' orbitals, made orthogonal by Löwdin's method, and our own script averages over energy, so counts and shares are approximate.", "A shell's centre is the mean energy of the middle 80% of its filled states, over all its element's atoms, and its marks are the means around their 10% and 90% points. Its count includes its share of the bonds, so a formally empty shell has one too.", "Energies are from the Fermi level, and states are counted down to −12 eV, or −17 for V 3d. A shell may have gaps between its marks, so its centre is a mean and needn't be a level. Weight in a distant band can pull a mark far out, and the centre too.", "Densities of states are of both spins, and are converged to about 5%, except beside narrow peaks and in dips. Those at the Fermi level are averaged over about 0.1 eV, so beside a steep edge they take in its tail.", "The rest of the states lies in shells that aren't named, such as most elements' outer s, or in no orbital, as between the atoms. Most metals' empty p shells aren't projected on, so their neighbours' counts and shares take in part of that weight.", "These states are calculated without spin–orbit coupling, which would split Pt 5d.", "The remaining notes are on the crystal's structure and ground state.", "r²SCAN can give a metal moments that are too large, or that the real one lacks, and can choose the wrong order."], "values": {"filled_shells": {"V 3d": {"electrons_per_atom": 3.7, "centre_eV": -2.38, "lower_mark_eV": -5.8, "upper_mark_eV": -0.3}, "Pt 5d": {"electrons_per_atom": 9.0, "centre_eV": -3.65, "lower_mark_eV": -6.1, "upper_mark_eV": -1.2}}, "states_at_the_fermi_level_per_eV_per_atom": 0.8, "mean_states_per_eV_per_atom_in_ranges_from_the_fermi_level": {"−1.5 to 0 eV": 0.8, "−0.3 to 0 eV": 0.8, "0 to 0.3 eV": 0.66, "0 to 1.5 eV": 0.62}, "shares_at_the_fermi_level_percent": {"Pt 5d": 75, "V 3d": 19, "the rest": 6}, "states_at_the_fermi_level_per_eV_per_atom_of_its_element": {"V 3d": 1.24, "Pt 5d": 0.8}}, "structure": {"cell": {"a": 3.906, "c": 7.817}, "sites": [["Mg", "1a", 0, 0, 0], ["V", "1b", 0, 0, 0.5], ["Pt", "1c", 0.5, 0.5, 0], ["Pt", "1d", 0.5, 0.5, 0.5], ["Pt", "4i", 0, 0.5, 0.2572]], "relaxed_in": "r²SCAN", "starting_structure": "a calculated one from the Alexandria database"}, "ground_state": {"method": "r²SCAN", "program": "our DFT code", "energy_above_hull_meV_per_atom": 0, "magnetic_order": "antiferromagnetic"}, "notes_on_the_results": {"notes": ["Within 1.5 eV of the Fermi level the density of states, per eV and atom and averaged over about 0.1 eV, is highest (1.06) at +0.90 eV. It stays above half of that from +0.73 to +1.08 eV. Within 1.5 eV of the Fermi level it is lowest (0.34) at +0.65 eV."]}, "run_times": {"this_property": ["Our DFT code, r²SCAN single point with density of states (16 atoms, 243 k-points, 1,445-point k-mesh for the density of states, spin-polarised): 45 s on 16 vCPUs (AMD EPYC)."]}}